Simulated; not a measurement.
{"subject": "Diffusion of one Si adatom on monolayer 1T-PtSe₂", "series": ["Adatoms on monolayer 1T-PtSe₂, in which the adatom changes", "Si adatoms on free-standing monolayers, in which the monolayer changes"], "substrate": "The cell has Pt₁₆Se₃₂ and one adatom, in 14.74 × 14.74 Å at 60°, and is 18.2 Å high. The sheet is free-standing, with no atom held, and its unstrained r²SCAN+rVV10 lattice constant is 3.684 Å. The clean slab was relaxed in each semilocal method, also from one random shake, which found nothing lower by over 0.02 eV.", "method": {"r²SCAN+rVV10": "Plane-wave PAW in the DFT code, with a cutoff of 570 eV (the middle of a smooth one), 2 × 2 k-points centred on Γ, Gaussian smearing of 0.01 eV extrapolated to zero, and a dipole correction. Spin is collinear, with a free moment. Each site and saddle is converged to 0.03 eV/Å on DFT's own forces, and each saddle's DFT curvature along its path is negative or nearly zero, unless a doubt says otherwise. Forces had an SCF tolerance of 1e-6 eV an atom, which is looser than the default. Each energy had the default, and the program's search for lower electronic states. Its search took in a site that another search had found, and that proved lower in this method.", "rev-vdW-DF2": "Converged in the same way at its own lattice constant (+0.9%), with a cutoff of 420 eV. It had a search of its own, from r²SCAN+rVV10's paths. Its search took in a site that another search had found, and that proved lower in this method.", "PBEsol": "Converged in the same way at its own lattice constant (+0.4%), with a cutoff of 420 eV. r²SCAN+rVV10's points didn't give its barriers, so it had a search of its own, from those paths.", "HSE06+D3(BJ)": "Single points on r²SCAN+rVV10's structures, at 420 eV, with the search for lower electronic states. D3 has its published weights, under which its coefficients can jump along a path, so the barriers are HSE06's without it. Only each route's highest saddle was repeated.", "search": "The learned potential PET-MAD-S v1.6.0 and then PET-OMat-S v1.0.0, corrected to this case's 50 r²SCAN+rVV10 points, proposed the structures. From 8 unlike places it found 4 sites and traced 6 paths between sites. Exchange with the surface's atoms isn't covered. Every energy here is DFT's, but which sites a saddle joins, and the stability of each point in other directions, rest on that corrected potential.", "left_out": "The energies have no zero-point or thermal part, and no spin–orbit coupling. The cell is neutral, and the surface has no defects but those named."}, "known_errors": ["Against 87 measured barriers on flat faces, mostly of metals, r²SCAN+rVV10's median error is 26% (0.08 eV), more often too high than too low, which misses our mark of 20%. Between cases that share an adatom or a substrate and differ by over 0.1 eV, it has the right order in 169 of 186 pairs, with a mean error of 47% of the mean difference. The measurements have errors too, and those of different laboratories sometimes differ severalfold. Only 9 of them aren't on metals (Ge(001), Si(001), TiO2(110), graphene), and there the median error is 31% (0.09 eV), or 26% in PBEsol.", "Against 26 measured adsorption energies of metal atoms, nearly all on metals, r²SCAN+rVV10's median error is 26% (0.53 eV; always guessing the measured median gives 15%), and it binds too strongly in 21. That misses our mark of 10%.", "A harder search from other starts, begun on another potential, was made for 10 random cases of this sort. It changed 1 of 8 barriers by over 0.03 eV (+0.03 eV), and 1 more had a value in only one of the searches. Rearranged structures are only met by chance, and it met one over 0.1 eV below the usual search's lowest in none of those cases. In one its lowest site was 0.4 eV (15%) higher.", "In 5 random cases on sheets, a wider cell changed barriers by a mean of 0.01 eV (2% of their mean size) and at most 0.02 eV, and adsorption energies by a mean of 0.03 eV (1% of their mean size) and at most 0.08 eV. In 1 case the larger cell gave no barrier."], "meanings": "An adsorption energy is from the clean slab and the free atom, and is negative where the atom binds. A barrier for hopping is the highest saddle on the lowest route that was found from the adatom's lowest site to a copy of it, less that site's energy. A structure counts as rearranged, and not as a site, if an atom of the slab has left its place, or if the adatom lies over 2 Å below where it would touch the slab from above (by covalent radii).", "doubts": ["Some of these results are doubtful; see the notes after them."], "energies_eV": {"barrier for hopping, in the easiest direction": {"r²SCAN+rVV10": 0.936, "PBEsol": 1.1, "HSE06": 1.101}, "adsorption energy": {"r²SCAN+rVV10": -2.697, "rev-vdW-DF2": -2.821, "PBEsol": -3.244, "HSE06+D3(BJ)": -2.943}, "adsorption energy in the rearranged structure": {"r²SCAN+rVV10": -4.45}}, "not_found": ["The barrier for hopping in the easiest direction isn't given in rev-vdW-DF2, as rev-vdW-DF2's lowest route runs below the site from which it starts, by 0.16 eV on the corrected potential, so the atom may be trapped on the way. That route's top lies 0.92 eV above the site."], "agreement_between_methods": ["The barrier for hopping spans 0.165 eV among these 3 methods, or 16% of their mean size.", "The adsorption energy spans 0.547 eV among these 4 methods, or 19% of their mean size.", "They agree on the sign of each energy that more than one of them gives."], "routes_in_r²SCAN+rVV10": {"barrier for hopping, in the easiest direction": "Routes of this height span the whole plane. On the corrected potential one of them has 4 moves, of 0.6, 1.7, 1.7 and 0.6 Å, and advances by (3.7, 0.0) Å."}, "sites_and_saddles_in_r²SCAN+rVV10": {"lowest site": {"nearest_neighbours_A": "1 Pt at 2.34, 1 Se at 2.39", "height_over_the_clean_slab's_outermost_atom_A": 0.94, "most_displaced_atom_of_the_slab": "Se, by 0.85 Å", "adatom's_Bader_charge_e": 1.04, "adatom's_Hirshfeld_moment_muB": 0.0, "highest_filled_and_lowest_empty_level_at_the_sampled_k_points_from_the_vacuum_eV": {"r²SCAN+rVV10": [-5.36, -4.76], "HSE06+D3(BJ)": [-5.61, -4.52]}, "atoms_around_the_adatom_A": "Si 0.00 0.00 0.00; Pt -0.56 -0.33 -2.25; Se 2.04 1.17 -0.45; Se -2.38 0.82 -0.92; Se -0.48 -2.48 -0.92; Se -0.32 1.83 -3.41; Se 1.43 -1.20 -3.41; Pt 1.50 2.98 -2.11; Pt 3.33 -0.20 -2.11; Se -0.42 4.05 -0.88; Se 3.30 -2.39 -0.88"}, "saddle of the hop": {"energy_over_the_lowest_site_eV": 0.936, "place": "0.5 Å from the site above a chalcogen of the lower plane", "nearest_neighbours_A": "2 Se at 2.45", "height_over_the_clean_slab's_outermost_atom_A": 1.71, "most_displaced_atom_of_the_slab": "Se, by 0.15 Å", "adatom's_Bader_charge_e": 0.68, "adatom's_Hirshfeld_moment_muB": 0.22, "highest_filled_and_lowest_empty_level_at_the_sampled_k_points_from_the_vacuum_eV": {"r²SCAN+rVV10": [-4.85, -4.73], "HSE06+D3(BJ)": [-4.88, -4.64]}, "adatom's_rough_share_of_the_motion_along_the_path": 0.85, "atoms_around_the_adatom_A": "Si 0.00 0.00 0.00; Se -1.34 -1.27 -1.61; Se 0.43 1.80 -1.61; Se 2.23 -1.29 -1.66; Pt -1.44 0.83 -3.00; Pt 2.26 0.82 -3.02; Pt 0.42 -2.37 -3.02; Se -3.30 1.90 -1.70"}, "other site 1": {"energy_over_the_lowest_site_eV": 0.024, "nearest_neighbours_A": "1 Se at 2.26, 1 Pt at 2.33, 1 Se at 2.67, 1 Pt at 2.78", "height_over_the_clean_slab's_outermost_atom_A": 0.52, "most_displaced_atom_of_the_slab": "Se, by 1.10 Å, with its neighbours 1 Si at 2.26, 1 Pt at 2.49, 1 Pt at 2.63 Å", "adatom's_Hirshfeld_moment_muB": 0.0, "highest_filled_and_lowest_empty_level_at_the_sampled_k_points_from_the_vacuum_eV": {"r²SCAN+rVV10": [-5.39, -4.47]}, "atoms_around_the_adatom_A": "Si 0.00 0.00 0.00; Se 2.25 -0.10 0.11; Pt -0.62 -1.45 -1.71; Se -2.58 -0.43 -0.52; Pt 1.46 1.76 -1.58; Se -0.52 2.82 -0.36; Se -0.39 0.68 -2.97; Pt -2.34 1.75 -1.79; Se -0.57 -3.62 -0.49; Se 1.35 -2.36 -2.91; Pt 3.33 -1.42 -1.70"}, "other site 2": {"energy_over_the_lowest_site_eV": 0.563, "place": "0.4 Å from the site above Pt", "nearest_neighbours_A": "2 Se at 2.38, 1 Pt at 2.62", "height_over_the_clean_slab's_outermost_atom_A": 1.39, "most_displaced_atom_of_the_slab": "Se, by 0.20 Å", "adatom's_Bader_charge_e": 0.82, "adatom's_Hirshfeld_moment_muB": 0.0, "highest_filled_and_lowest_empty_level_at_the_sampled_k_points_from_the_vacuum_eV": {"r²SCAN+rVV10": [-4.76, -4.52]}, "atoms_around_the_adatom_A": "Si 0.00 0.00 0.00; Se -0.31 -2.02 -1.22; Se 1.60 1.28 -1.22; Pt -0.41 0.23 -2.58; Se -2.28 1.32 -1.27; Se 3.37 -1.95 -1.34"}, "other site 3": {"energy_over_the_lowest_site_eV": 0.84, "place": "the site above a chalcogen of the lower plane", "nearest_neighbours_A": "3 Se at 2.52", "height_over_the_clean_slab's_outermost_atom_A": 1.64, "most_displaced_atom_of_the_slab": "Se, by 0.18 Å", "adatom's_Bader_charge_e": 0.77, "adatom's_Hirshfeld_moment_muB": 0.0, "highest_filled_and_lowest_empty_level_at_the_sampled_k_points_from_the_vacuum_eV": {"r²SCAN+rVV10": [-5.0, -4.73]}, "atoms_around_the_adatom_A": "Si 0.00 0.00 0.00; Se 1.75 -1.01 -1.50; Se -1.75 -1.01 -1.50; Se 0.00 2.02 -1.50; Pt 0.00 -2.13 -2.93; Pt 1.85 1.07 -2.93; Pt -1.85 1.07 -2.93"}, "rearranged structure": {"energy_over_the_lowest_site_eV": -1.754, "nearest_neighbours_A": "1 Pt at 2.20, 3 Se at 2.33", "height_over_the_clean_slab's_outermost_atom_A": -0.73, "most_displaced_atom_of_the_slab": "Pt, by 1.61 Å, with its neighbours 1 Si at 2.20, 3 Se at 2.44 Å", "adatom's_Bader_charge_e": 2.24, "adatom's_Hirshfeld_moment_muB": 0.0, "highest_filled_and_lowest_empty_level_at_the_sampled_k_points_from_the_vacuum_eV": {"r²SCAN+rVV10": [-5.3, -4.53]}, "atoms_around_the_adatom_A": "Si 0.00 0.00 0.00; Pt 0.00 0.00 -2.20; Se 1.88 1.08 0.84; Se 0.00 -2.17 0.84; Se -1.88 1.08 0.84; Se 0.00 2.44 -2.12; Se -2.11 -1.22 -2.12; Se 2.11 -1.22 -2.13; Pt 1.83 3.20 -0.56; Pt -3.68 -0.01 -0.56; Pt 1.85 -3.18 -0.56; Pt -1.83 3.20 -0.56; Pt -1.85 -3.18 -0.56; Pt 3.68 -0.01 -0.56"}}, "in_the_other_searches": {"rev-vdW-DF2": {"lowest site": {"nearest_neighbours_A": "1 Se at 2.29, 1 Pt at 2.35, 1 Se at 2.71, 1 Pt at 2.79", "size_of_the_adatom's_moment_muB": 0.0}, "saddle of the easiest hop": {"place": "0.5 Å from the site above a chalcogen of the lower plane", "nearest_neighbours_A": "2 Se at 2.45", "size_of_the_adatom's_moment_muB": 0.0}}, "PBEsol": {"lowest site": {"nearest_neighbours_A": "1 Se at 2.29, 1 Pt at 2.34, 1 Se at 2.65, 1 Pt at 2.71", "size_of_the_adatom's_moment_muB": 0.0}, "saddle of the easiest hop": {"place": "the site above a chalcogen of the lower plane", "nearest_neighbours_A": "2 Se at 2.40, 1 Se at 2.41, 1 Pt at 2.96", "size_of_the_adatom's_moment_muB": 0.0}}}, "clean_surface": {"band_edges_on_a_Γ_centred_3x3_mesh_from_the_vacuum_eV": {"r²SCAN+rVV10": [-5.95, -4.36], "HSE06+D3(BJ)": [-6.08, -4.12]}, "the_same_at_the_k_points_of_the_adatom's_runs,_which_can_miss_the_edges": {"r²SCAN+rVV10": [-5.95, -4.35], "HSE06+D3(BJ)": [-6.08, -4.12]}}, "free_atom": {"moment_muB": {"r²SCAN+rVV10": 2.0, "rev-vdW-DF2": 2.0, "PBEsol": 2.0, "HSE06+D3(BJ)": 2.0}}, "notes_on_the_results": {"doubts": ["The search met a structure in which the atom has gone beneath the surface, or displaced or reacted with its atoms, and which is 1.75 eV lower in r²SCAN+rVV10, 1.42 eV lower in rev-vdW-DF2 and 1.33 eV lower in PBEsol. So any barriers are those of a metastable adatom, and the barrier to that structure, which wasn't calculated, may be lower.", "In r²SCAN+rVV10, rev-vdW-DF2 and PBEsol a path between sites that is lower than the hop leads down into a rearranged structure, on the corrected potential. It wasn't counted as a hop, so the atom may well sink or react before it hops, and no rates are given.", "For the saddle of the hop, the program warned in r²SCAN+rVV10 of cancelled moments.", "For the lowest site, the program warned in HSE06+D3(BJ) that D3's coefficients switch near this geometry, which affects the adsorption energy."]}, "run_times": ["r²SCAN+rVV10 scan of a sheet's lattice constant in the DFT code (3 atoms): 21 s on 8 vCPUs (AMD EPYC).", "r²SCAN+rVV10 relaxation of a clean slab (48 atoms): 189 s on 16 vCPUs (AMD EPYC).", "search for sites and paths on the learned potential PET-MAD-S v1.6.0 (49 atoms): 46 s on 8 vCPUs (Intel Xeon).", "r²SCAN+rVV10 single points that steer the search in the DFT code, 10 runs (49 atoms): 13 to 27 s each on one H100.", "search for sites and paths on the learned potential PET-OMat-S v1.0.0, corrected to the DFT points so far, 23 runs (49 atoms): 66 to 2,223 s each on 8 vCPUs (AMD EPYC, Intel Xeon).", "r²SCAN+rVV10 points that settle a minimum, and its search for lower states, in the DFT code, 7 runs (49 atoms): 36 to 90 s each on one H100.", "r²SCAN+rVV10 points that settle a saddle, and its search for lower states, in the DFT code (49 atoms): 82 s on one H100.", "r²SCAN+rVV10 single point of a clean slab, with the search for lower states, in the DFT code (48 atoms): 529 s on 16 vCPUs (Intel Xeon).", "r²SCAN+rVV10 states of a free atom in the DFT code (1 atoms): 167 s on 8 vCPUs (AMD EPYC).", "r²SCAN+rVV10 single point of a clean slab, for its band edges, in the DFT code (48 atoms): 19 s on 32 vCPUs (Intel Xeon).", "r²SCAN+rVV10 single points for the adatom's vibrations in the DFT code, 3 runs (49 atoms): 20 to 29 s each on one H100.", "rev-vdW-DF2 scan of a sheet's lattice constant in the DFT code (3 atoms): 20 s on 8 vCPUs (AMD EPYC).", "rev-vdW-DF2 relaxation of a clean slab, 2 runs (48 atoms): 35 to 145 s each on 16 vCPUs (Intel Xeon, Intel Xeon Platinum 8488C).", "rev-vdW-DF2 single point of a clean slab, with the search for lower states, in the DFT code (48 atoms): 95 s on 16 vCPUs (Intel Xeon).", "rev-vdW-DF2 states of a free atom in the DFT code (1 atoms): 184 s on 8 vCPUs (AMD EPYC).", "rev-vdW-DF2 points that settle a minimum, and its search for lower states, in the DFT code, 6 runs (49 atoms): 25 to 52 s each on one H100.", "rev-vdW-DF2 points that settle a saddle, and its search for lower states, in the DFT code, 3 runs (49 atoms): 42 to 72 s each on one H100.", "PBEsol scan of a sheet's lattice constant in the DFT code (3 atoms): 13 s on 8 vCPUs (AMD EPYC).", "PBEsol relaxation of a clean slab, 2 runs (48 atoms): 21 to 378 s each on 16 vCPUs (AMD EPYC, Intel Xeon).", "PBEsol single point of a clean slab, with the search for lower states, in the DFT code (48 atoms): 104 s on 16 vCPUs (Intel Xeon).", "PBEsol states of a free atom in the DFT code (1 atoms): 39 s on 8 vCPUs (AMD EPYC).", "PBEsol points that settle a minimum, and its search for lower states, in the DFT code, 11 runs (49 atoms): 23 to 73 s each on one H100.", "PBEsol points that settle a saddle, and its search for lower states, in the DFT code, 4 runs (49 atoms): 47 to 56 s each on one H100.", "PBEsol single points that steer the search in the DFT code, 10 runs (49 atoms): 11 to 17 s each on one H100.", "HSE06+D3(BJ) single point of a clean slab, with the search for lower states, in the DFT code (48 atoms): 36 s on one H100.", "HSE06+D3(BJ) states of a free atom in the DFT code (1 atoms): 82 s on 8 vCPUs (AMD EPYC).", "HSE06+D3(BJ) single point of a clean slab, for its band edges, in the DFT code (48 atoms): 9 s on one H100.", "HSE06+D3(BJ) single points, with the search for lower states, in the DFT code, 2 runs (49 atoms): 99 to 197 s each on one H100.", "rev-vdW-DF2 single points that steer the search in the DFT code, 6 runs (49 atoms): 11 to 25 s each on one H100."]}